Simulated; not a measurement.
{"formula": "NbSe2", "space_group": "R-3m", "property": "plasma frequency and Fermi velocity", "method": {"name": "r²SCAN+rVV10", "program": "The DFT code and BoltzTraP2 26.3.1", "known_error": "In our tests on 28 metals, its plasma frequencies missed the measured ones by 13% in the median and were mostly too high, most of all in the magnets Fe and FeSn, at 1.7 and 2.6 times the measured."}, "notes": ["BoltzTraP2 interpolated the bands from 319 irreducible k-points. The sums over the Fermi surface are at 300 K, without spin–orbit coupling. The plasma frequency is Drude's, unscreened. All electrons are taken to have one mean free path λ, which isn't calculated. Correlations that make electrons heavier are left out."], "values": {"plasma_frequency_eV": 4.06, "rms_fermi_velocity_1e5_m_per_s": 4.72, "resistivity_times_mean_free_path_1e-16_ohm_m2": 15.1, "lowest_plasma_frequency_eV": 1.75, "highest_plasma_frequency_eV": 4.81, "resistivity_times_mean_free_path_along_best_axis_1e-16_ohm_m2": 11.1, "resistivity_times_mean_free_path_along_worst_axis_1e-16_ohm_m2": 51.5}, "measured": ["Measured on NbSe2 (P63/mmc): plasma energy 1.21 eV (along c, conductivity sum rule to 8).", "Measured on NbSe2 (P63/mmc): plasma energy 1.21 eV (along c, from the integrated optical conductivity, on a single crystal)."], "structure": {"cell": {"a": 3.48, "c": 19.349}, "sites": [["Nb", "3a", 0, 0, 0], ["Se", "6c", 0, 0, 0.2479]], "relaxed_in": "r²SCAN+rVV10", "starting_structure": "a calculated one from the Alexandria database"}, "ground_state": {"method": "r²SCAN+rVV10", "program": "dft", "energy_above_hull_meV_per_atom": 55, "magnetic_order": "none"}, "notes_on_the_results": {"notes": ["The plasma frequency is 4.81 eV in the ab plane and 1.75 along c, with a root mean square of 4.06. On their own k-mesh, these sums have 0.64 states per eV and atom at the Fermi level.", "The resistivity times λ is 11.1 × 10⁻¹⁶ Ω m² in the ab plane and 51.5 along c, with a harmonic mean of 15.1.", "The remaining notes are on the crystal's structure and ground state.", "The crystal lies 55 meV per atom above another structure of this formula, a measured one (COD 1539310) in space group P6_3/mmc."]}, "run_times": {"this_property": ["r²SCAN+rVV10 single point with band energies, 3 runs (3 atoms, 722 k-points): from 12 s (bands at 320 k-points) to 20 s (bands at 319 k-points) on 4 vCPUs (Intel Xeon), summing to 46 s.", "BoltzTraP2, band interpolation and Boltzmann transport, 2 runs (3 atoms, 5 bands): 9 s (132 irreducible k-points) and 9 s (319 irreducible k-points) on 4 vCPUs (AMD EPYC).", "Together these used 4.3 vCPU-minutes."]}}